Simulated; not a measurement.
{"formula": "Ba4SnSbO", "space_group": "Cmcm", "property": "a calculation that gave no result", "of": {"calculation": "a Mössbauer calculation", "settings": {"element": "Sb"}}, "method": {"name": "a Mössbauer calculation, for the crystal as relaxed in r²SCAN+rVV10", "program": "dft"}, "caution": "The crystal's structure or ground state is in some doubt; see the notes after the results.", "structure": {"cell": {"a": 7.463, "b": 18.299, "c": 7.451}, "sites": [["Ba", "4c", 0, 0.0747, 0.25], ["Ba", "4c", 0, 0.4145, 0.25], ["Ba", "8d", 0.25, 0.25, 0], ["Sn", "4c", 0, 0.6129, 0.25], ["Sb", "4c", 0, 0.8859, 0.25], ["O", "4c", 0, 0.262, 0.25]], "relaxed_in": "r²SCAN+rVV10", "starting_structure": "a calculated one from the Alexandria database"}, "ground_state": {"method": "r²SCAN+rVV10", "program": "dft", "energy_above_hull_meV_per_atom": 82, "magnetic_order": "ferromagnetic", "kind_of_order_is_decided_in_this_method": false}, "notes_on_the_results": {"notes": ["The electrons settled in another state when they were calculated again.", "The remaining notes are on the crystal's structure and ground state.", "The magnetic order is undecided, since the lowest states are too close to rank with confidence. DFT often gives a metal weak moments that the real one lacks, so this one's may not be real.", "The moments vanish in a run with spin–orbit coupling, so the magnetic order that is given may exist only without it."]}, "run_times": {"this_calculation": ["r²SCAN+rVV10 single point with electric field gradients, 2 runs (14 atoms, 420 k-points, spin-polarised): 2.6 to 4.0 min each on 16 vCPUs (Intel Xeon)."]}}